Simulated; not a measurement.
{"formula": "NbIr", "space_group": "P4/mmm", "property": "the elastic constants, and the bulk, shear and Young's moduli", "method": {"name": "small strains, starting from the crystal as relaxed in revPBE", "program": "our DFT code", "run_in": "revPBE", "as_run": ["Our DFT code strained the relaxed crystal, in revPBE."], "in_general": "The cell is strained slightly along each independent direction, its atoms are relaxed, and the elastic constants are read from the stresses, in the ground state's own method and magnetic order. The moduli are Hill's means for a dense polycrystal at 0 K. They say how a perfect crystal gives at first, and nothing of when it yields or breaks. Our DFT code, VASP or ABINIT gives the forces and stresses, and our own scripts fit the constants to them. Outside our DFT code they also relax the atoms, and they correct VASP's stress for its cutoff."}, "notes": ["Our DFT code strained the relaxed crystal, in revPBE."], "values": {"bulk_modulus_in_GPa": 252, "shear_modulus_in_GPa": 104, "Young's_modulus_in_GPa": 274}, "structure": {"cell": {"a": 2.882, "c": 3.903}, "sites": [["Nb", "1a", 0, 0, 0], ["Ir", "1d", 0.5, 0.5, 0.5]], "relaxed_in": "revPBE", "starting_structure": "a measured one from the Crystallography Open Database"}, "notes_on_the_results": {"notes": ["Elastic constants in GPa (atoms relaxed under strains of about 2%, x along a and y in the plane of a and b): C₁₁ = 420, C₁₂ = 135, C₁₃ = 184, C₃₃ = 428, C₄₄ = 129, C₆₆ = 48.0.", "A polycrystal, by Hill's mean: bulk modulus 252 GPa, shear modulus 104 GPa, Young's modulus 274 GPa, Poisson's ratio 0.32."]}, "run_times": {"this_calculation": ["Our DFT code, revPBE relaxation in a fixed cell for the elastic constants, 4 runs (2 atoms, 16,464 k-points, 1 step): 5 to 13 s each on 16 vCPUs (AMD EPYC), summing to 35 s."]}}